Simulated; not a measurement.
{"material": "amorphous Pb₄₅Nb₂₇Zr₂₀Bi₈ oxide", "nominal_atomic_percent": {"Bi": 3.02, "Nb": 10.21, "O": 62.19, "Pb": 17.01, "Zr": 7.56}, "how_its_cells_were_made": "The learned potential PET-MAD-S 1.6 cooled 6 melts of about 100 atoms (starting temperature 4000 to 4400 K) at 87 to 97 K/ps, with its pressure corrected to DFT's, to 45% of their starting temperature, and then to 300 K in a few ps. VASP, in r²SCAN+rVV10 without spin, then relaxed each glass's atoms and volume at 0 K. Springs kept the hot anions from pairing. So fast a quench leaves more disorder than a real glass has, and the composition may really crystallise or unmix.", "cell": "Number 5 of 6. One cell's values scatter about the glass's.", "atoms_in_the_cell": {"Bi": 3, "Nb": 11, "O": 63, "Pb": 17, "Zr": 7}, "structure": {"method": "A learned potential's quench, last relaxed in r²SCAN+rVV10 by our DFT code.", "cubic_cell_side_angstrom": 11.835, "positions_angstrom": {"Bi": [[5.18, 7.2, 5.75], [9.74, 9.41, 7.4], [5.67, 5.38, 2.98]], "Nb": [[10.31, 9.08, 0.76], [2.24, 1.13, 7.34], [8.24, 5.97, 7.82], [1.69, 3.01, 4.81], [1.48, 8.73, 5.44], [4.77, 5.52, 9.44], [7.02, 10.72, 4.94], [8.48, 3.87, 1.88], [7.4, 11.08, 8.75], [7.2, 1.85, 4.09], [3.89, 10.84, 11.17]], "O": [[4.81, 6.62, 10.83], [2.41, 8.2, 2.18], [5.46, 1.82, 4.87], [10.0, 5.0, 1.9], [9.02, 4.3, 7.69], [8.2, 11.71, 10.32], [11.15, 9.18, 2.53], [7.8, 9.31, 8.78], [9.54, 5.36, 10.61], [0.76, 0.04, 2.43], [2.75, 3.1, 3.33], [3.11, 2.66, 6.1], [1.15, 4.67, 5.37], [5.05, 5.19, 5.0], [10.48, 2.44, 6.45], [2.78, 10.61, 0.8], [9.6, 7.23, 8.23], [3.04, 7.48, 5.02], [7.15, 4.56, 0.58], [0.76, 3.38, 1.05], [5.21, 10.15, 4.59], [4.52, 6.24, 7.68], [11.59, 5.34, 8.38], [10.93, 9.98, 9.03], [9.36, 2.95, 0.43], [7.46, 6.48, 6.28], [3.54, 11.63, 6.64], [2.84, 5.12, 9.47], [9.63, 2.03, 8.92], [7.67, 2.95, 5.65], [5.47, 10.24, 0.1], [8.98, 2.62, 3.31], [5.7, 7.4, 3.46], [3.88, 0.85, 11.04], [0.87, 7.76, 9.35], [6.64, 10.78, 6.8], [5.49, 11.3, 9.37], [6.89, 1.49, 8.25], [6.4, 1.71, 11.38], [11.83, 2.55, 3.94], [2.95, 9.87, 9.79], [3.63, 1.8, 8.52], [7.73, 5.34, 3.18], [0.41, 9.17, 0.22], [0.23, 6.02, 11.49], [9.02, 11.58, 7.73], [0.38, 7.46, 4.71], [6.65, 2.84, 2.48], [6.85, 0.08, 3.33], [1.79, 10.06, 4.19], [9.74, 10.77, 0.48], [1.33, 11.73, 8.42], [6.88, 5.79, 9.1], [1.11, 2.66, 8.02], [9.92, 8.08, 10.96], [11.56, 3.28, 10.29], [8.82, 8.06, 1.54], [2.41, 8.82, 7.21], [8.23, 0.51, 5.31], [0.11, 9.49, 6.65], [8.1, 9.32, 4.6], [1.33, 1.06, 5.58], [5.2, 3.68, 9.94]], "Pb": [[7.86, 6.87, 11.45], [2.05, 1.7, 1.57], [7.34, 11.68, 0.65], [4.49, 9.86, 7.68], [11.33, 0.38, 4.27], [8.12, 3.39, 10.29], [2.04, 3.1, 10.18], [4.62, 9.1, 2.46], [10.48, 0.19, 10.23], [5.24, 3.4, 6.49], [9.14, 7.37, 3.62], [2.04, 7.49, 11.44], [1.83, 6.01, 7.57], [5.23, 3.21, 0.6], [10.28, 3.98, 4.77], [1.87, 6.27, 3.44], [3.76, 0.2, 4.45]], "Zr": [[10.97, 6.7, 9.87], [11.12, 4.26, 0.22], [5.32, 1.57, 9.57], [8.65, 1.73, 7.04], [11.06, 3.39, 8.29], [1.17, 9.87, 2.07], [1.11, 9.66, 8.57]]}}, "density": {"method": "The volume that VASP's r²SCAN+rVV10 gave after the learned potential's quench.", "known_error": "It was 4% from the measured density (root mean square) in 45 oxide glasses and dense films.", "g_per_cm3": 6.83}, "thermal_conductivity": {"method": "Calculated by the harmonic theory of Allen and Feldman, in r²SCAN+rVV10 without spin, by our plane-wave PAW DFT code. That relaxed the cell's atoms again at its volume, to 0.003 eV/Å, and found its force constants by perturbation theory, at 500 eV and Γ. They were interpolated to 4×4×4 wavevectors, with the long-ranged forces of the Born charges. A mode's diffusivity sums its couplings to the others by the heat flux, and we gave that sum's delta function a Gaussian's standard deviation of 0.87 meV, which is four spacings of the lower half of the modes. The modes have Bose–Einstein statistics, and the structure is frozen at every temperature. Anharmonicity, the long free paths of sound waves, any electrons' heat and a film's interfaces are left out.", "known_error": "It usually reads low, and it failed its check on films. For about 55 bulk oxide glasses at room temperature, it gave a median 0.8 of the measured value, and 0.65 to 1.1 for eight in ten. About a quarter of those were measured as diffusivities, which we multiplied by our own heat capacities. For 19 oxide and nitride films the median was 0.8 too, but that range was 0.5 to 1.6, and it predicted the changes between one laboratory's films no better than assuming none. In–Zn and In–Ga–Zn oxides read 0.45 to 0.75, and no oxide of Hf or Zr could be checked. Other temperatures are nearly unchecked, and the cold values can be much lower still, as Si₃N₄'s was at 100 K.", "at_300_k_w_per_m_k": 0.498, "along_x_y_and_z_at_300_k_w_per_m_k": [0.506, 0.479, 0.51], "by_temperature_w_per_m_k": {"100 K": 0.268, "150 K": 0.355, "200 K": 0.42, "250 K": 0.466, "300 K": 0.498, "400 K": 0.539, "500 K": 0.562, "600 K": 0.576}}, "dielectric_response": {"method": "Perturbation theory in r²SCAN+rVV10 by our DFT code, on a shifted 2×2×2 mesh, with the ions' part from the harmonic modes at Γ. One soft mode can dominate that part in a cell.", "known_error": "These weren't themselves checked against measurements. In 356 oxide cells both constants were a median 2% above those of a method in VASP, whose static constant erred by about 25% against measured oxides. That one was 1.6 to 1.8 times too high for five of nine films with much La or Zr, and only 0.4 to 0.6 of the four highest measured constants, those of Nb₂O₅, SrTa₂O₆, LaLuO₃ and a bismuth borate.", "electronic_dielectric_constant": 4.78, "static_dielectric_constant": 23.7, "mean_born_charges_e": {"Bi": 4.07, "Nb": 5.4, "O": -2.58, "Pb": 3.12, "Zr": 5.39}}, "run_times": ["r²SCAN+rVV10 relaxation, perturbation theory with a field and Allen–Feldman sums in our DFT code (101 atoms): 738 s on 16 vCPUs (AMD EPYC)."]}